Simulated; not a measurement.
{"formula": "BaHfN2", "space_group": "P4/nmm", "property": "orbital make-up of the electronic states", "method": {"name": "r²SCAN, with Löwdin's projections of the states", "program": "our DFT code", "known_error": "In our tests on 61 crystals, our DFT code and VASP agreed within 0.05 eV on a centre and 1 point on a share nine times in ten, but another choice of orbitals often changes a share by 10 to 60% of itself, and typically moves a centre by 0.1 eV, or by 0.3 for an early metal's d and 0.7 for a metal's p."}, "notes": ["Our DFT code projects the states on free atoms' orbitals, made orthogonal by Löwdin's method, and our own script averages over energy, so counts and shares are approximate.", "A shell's centre is the mean energy of the middle 80% of its filled states, over all its element's atoms, and its marks are the means around their 10% and 90% points. Its count includes its share of the bonds, so a formally empty shell has one too.", "What a shell has below the lowest energy that is counted, as in the 2s bands of N, O and F, is left out, so its count can be short.", "Energies are from the valence-band top, and states are counted down to −12 eV, or −17 for Ba 5p. A shell may have gaps between its marks, so its centre is a mean and needn't be a level. Weight in a distant band can pull a mark far out, and the centre too.", "The shares of the highest filled and the lowest empty state are means over any states that are degenerate with them. Those within 0.3 eV can differ, since a flatter band nearby can outweigh that state.", "The rest of the states lies in shells that aren't named, such as most elements' outer s, or in no orbital, as between the atoms. Most metals' empty p shells aren't projected on, so their neighbours' counts and shares take in part of that weight.", "The empty d shell of Ba is projected on for the shares, and not for the counts.", "The d shell of Ba is wide enough to take in part of the neighbours' states, so its weight in the filled states can be too high.", "These states are calculated without spin–orbit coupling, which would split Ba 5p and Hf 5d.", "The remaining notes are on the crystal's structure and ground state.", "The gap in r²SCAN is typically 20 to 30% too narrow, by our tests."], "structure": {"origin_choice": 2, "cell": {"a": 4.132, "c": 8.394}, "sites": [["Ba", "2c", 0.25, 0.25, 0.3486], ["Hf", "2c", 0.25, 0.25, 0.9145], ["N", "2a", 0.75, 0.25, 0], ["N", "2c", 0.25, 0.25, 0.679]], "relaxed_in": "r²SCAN", "starting_structure": "a calculated one from the Materials Project"}, "values": {"filled_shells": {"Ba 5p": {"electrons_per_atom": 5.9, "centre_eV": -12.23, "lower_mark_eV": -13.5, "upper_mark_eV": -11.2}, "Hf 5d": {"electrons_per_atom": 2.2, "centre_eV": -2.78, "lower_mark_eV": -5.5, "upper_mark_eV": -1.0}, "N 2p": {"electrons_per_atom": 4.4, "centre_eV": -1.88, "lower_mark_eV": -3.9, "upper_mark_eV": -0.6}}, "shares_within_0.3_eV_of_the_valence_band_top_percent": {"N 2p": 85, "Hf 5d": 5, "Ba 5d": 4, "the rest": 6}, "shares_within_0.3_eV_of_the_conduction_band_bottom_percent": {"Hf 5d": 73, "Ba 5d": 22, "N 2p": 4, "the rest": 1}, "shares_of_the_highest_filled_state_percent": {"N 2p": 84, "Hf 5d": 5, "Ba 5d": 4, "the rest": 7}, "shares_of_the_lowest_empty_state_percent": {"Hf 5d": 97, "Ba 5d": 2, "the rest": 1}}, "ground_state": {"method": "r²SCAN", "program": "our DFT code", "energy_above_hull_meV_per_atom": 0, "magnetic_order": "none"}, "notes_on_the_results": {"notes": ["The highest energy at which Ba 5p holds most of the states is −11.79 eV, with no empty range between that and the next filled states."]}, "run_times": {"this_property": ["Our DFT code, r²SCAN single point with density of states, 2 runs (8 atoms, 108 k-points, 1,372-point k-mesh for the density of states): 5 to 16 s each on 16 vCPUs (AMD EPYC).", "Of these, the runs added for the analysis of the shells used 4.3 vCPU-minutes.", "Of these, the runs added for the analysis of the band edges used 80 vCPU-seconds."]}}